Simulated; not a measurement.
{"reaction": "[RuO₂(H₂O)₄]²⁺ + 2 H⁺ + 2 e⁻ ⇌ [RuO(H₂O)₅]²⁺", "what": "Reduction of Ru(VI) with only water's ligands, at a net charge of +2, to Ru(IV), with a proton for each electron", "about": "An equilibrium in water at 25 °C and infinite dilution, of the sort that decides what wet etches, cleans and polishes dissolve and keep in solution. A complex here has one central atom, and is given in its lowest form found, with whatever number of bound waters that has. Ions and ligands are crossed to fill series, so many of these species would really precipitate, polymerise or react further, or form too slowly to be seen, and none of that is considered.", "series": ["Reduction of M(VI) with only water's ligands, at a net charge of +2, to M(IV), with a proton for each electron", "Reduction of Ru(VI) with only water's ligands, at a net charge of q, to Ru(IV), with a proton for each electron"], "method": {"solvent": "There are two models of the water, both inside a continuum. The fuller one gives each solute 12 explicit outer waters, beyond any that are bound to its centre. The other has no outer waters. The continuum has no hydrogen bonds, and hydrates small or highly charged ions too weakly, so without outer waters a reaction that neutralises charge is often too favourable by many powers of ten.", "structures": "The learned potential OrbMol-v2, with a cheap continuum and corrections from DFT, searched the number of bound waters, the donors, the protons' places, the shape and the conformation. The lowest forms were then relaxed in B3LYP-D4 by PySCF, in C-PCM water with SMD's radii, with def2-SVP on H to F, def2-TZVP on heavier atoms (less the main groups' f functions), and diffuse functions on N, chalcogens and halogens. They were ranked by their free energy in ωB97M-V, the main method, less 8 kJ/mol for each bound water, which is our estimate of its gain from outer waters. The lowest was given outer waters, as were any close second and any likely form with one or two more bound waters, which may last only among outer ones. The lowest of those was then taken, by that method and the potential's vibrations, or by DFT's own where those were in doubt. It's used in every method. The model with no outer waters uses the form from which that cluster was begun, which needn't be its own lowest. Except under its clusters, a species is described below as it is with no outer waters.", "outer_waters": "The learned potential searched about 250 arrangements of the outer waters on that form, and B3LYP-D4 relaxed the whole of the likeliest cluster in which the solute keeps its protons and ligands. Its vibrations are from one-sided differences of DFT's forces, less the potential's estimate of their anharmonic error. A solute X has the chemical potential of X(H₂O)₁₂, less that of (H₂O)₁₂ at a twelfth of the liquid's concentration. One minimum so stands for the liquid's many arrangements. Bound waters may come off as it relaxes, which leaves more than 12 outer ones, and those further ones are subtracted at water's own chemical potential. The solute's conformation isn't searched again among the waters, so it may keep an inner hydrogen bond that they would really open. A free ligand, or an ion with only water's ligands, usually has the mean of two or three independent searches. Any CCSD(T) value with outer waters is ωB97M-V's, plus what CCSD(T) changes in the reaction without them, in which each proton is for this counted as H₃O⁺ less H₂O. There is none if a species has another form among the waters.", "free_energies": "All methods share the terms for nuclear motion: a rigid rotor with B3LYP-D4's unscaled harmonic vibrations, from differences of its forces, with Grimme's free-rotor entropy for modes under about 100 cm⁻¹. Small imaginary wavenumbers, which waters' nearly free turns often give, count as real. The terms include the spin's multiplicity and the symmetry number, which for a complex and its clusters is that of its donors on the nearest ideal polyhedron, halved if it's chiral and its ligand isn't. A linear complex has the whole molecule's, if that is larger. Other forms, conformers and orbital degeneracy aren't counted. Solutes are at 1 mol/L, and water is the pure liquid.", "stand_ins": "So it searched again, with a closed-shell element standing in for the centre, for the outer waters of [RuO₂(H₂O)₄]²⁺. DFT relaxed both results with the real element, and the second was taken if it was clearly lower or a new form.", "energies": "Final energies are single points by PySCF, in the def2-TZVPD basis with density fitting, in SMD's continuum of water at 25 °C, with SMD18's radii for Br and I and at least 2 Å for each metal. Elements past Kr have def2's scalar-relativistic core potentials, and there is no other relativity, no spin–orbit coupling and no counterpoise correction. The second continuum is C-PCM, with 1.2 times the van der Waals radii (1.32 Å for H, and at least 2.4 Å for metals) and no surface tensions. The values in a vacuum are on the same structures. There most ions with two or more negative charges don't bind their last electrons, which only the basis holds in. Open shells are unrestricted. Several fillings of the centre's open shell were tried where its levels lie close. ", "water": "With outer waters, a water molecule's chemical potential is the step from (H₂O)₁₂ to (H₂O)₁₃, by the means of about 16 searches of each. Without them, it's that of one molecule in the continuum, at 55.34 mol/L.", "electrons": "The electron is at the standard hydrogen electrode, with H₂ gas at 1 bar calculated in the same method.", "properties": "Charges, spins and Wiberg's bond orders are of ωB97M-V's orbitals in SMD, in intrinsic atomic orbitals that are built on the free atoms' Hartree–Fock orbitals. The frontier levels are that calculation's too, where the lowest empty one is often a diffuse state, and the dipole is about the centre of mass.", "tests": "Of 464 species that were searched again with twice the starts, 13 came out over 14 kJ/mol lower with outer waters, which is 2.5 powers of ten in a constant, and 13 as much higher. The largest fall was 25 kJ/mol. Of 925 searches of outer waters on ions that had several, 1 ended over 25 kJ/mol above their middle one, or the lower of two. Such a stray is left out, but wouldn't be noticed in a complex with a ligand, which nearly always has only one. In 189 reactions with no outer waters, ωB97M-V/def2-QZVPPD was 2.9 kJ/mol from the main method on average (4.2% of their free energies' mean size). In 189 reactions with no outer waters, ωB97M-V by Psi4 was 0.9 kJ/mol from the main method on average (1.3% of their free energies' mean size).", "runs": "The runs below include those on rival forms, whose warnings needn't apply to the forms that are used."}, "results": [{"model": "with 12 outer waters", "equation": "[RuO₂(H₂O)₄]²⁺ + 2 H⁺ + 2 e⁻ ⇌ [RuO(H₂O)₅]²⁺", "known_error": "Against 76 potentials that were measured, or follow from measured constants, ωB97M-V's values with 12 outer waters were 0.20 V off on average (34% of their mean size), with a mean error of +0.12. The other methods' average misses were: PBE0-D3(BJ) 0.19, r²SCAN-D4 0.31, CCSD(T) 0.08 (on 12). Between like-charged cases that differ only in the ion or the ligand, the 104 changes were off by 35% of their measured mean size, and 96% of the 83 of 0.2 V or more had the right sign. Within one oxidation state, the 46 changes were off by 14% of their measured mean size, and 100% of the 35 of 0.2 V or more had the right sign. The check of ωB97M-V, whose marks were 0.3 V, 50% and 85%, was passed. For the 7 with this case's charges, the mean error was +0.11, with a standard deviation of 0.21. For the 47 with only water's ligands, the mean error was +0.14, with a standard deviation of 0.27. Too few have this ion to give an error for those.", "scatter": "Independent searches of one solute's outer waters scatter by about 6 kJ/mol, which here is a standard deviation of about 0.03 in the value.", "standard potential against the hydrogen electrode, in V": {"ωB97M-V": 1.7, "PBE0-D3(BJ)": 1.45, "r²SCAN-D4": 1.03}, "agreement": "The 3 methods agree in sign, and span 0.67, or 39% of ωB97M-V's value. They share the structures and the model of the water, whose errors aren't in that spread."}, {"model": "with no outer waters", "equation": "[RuO₂(H₂O)₄]²⁺ + 2 H⁺ + 2 e⁻ ⇌ [RuO(H₂O)₅]²⁺", "known_error": "Against 76 potentials that were measured, or follow from measured constants, ωB97M-V's values with no outer waters were 0.47 V off on average (83% of their mean size), with a mean error of +0.43. The other methods' average misses were: PBE0-D3(BJ) 0.36, r²SCAN-D4 0.27, LC-ωPBE-D3(BJ) 0.44, CCSD(T) 0.29 (on 12). Between like-charged cases that differ only in the ion or the ligand, the 104 changes were off by 29% of their measured mean size, and 99% of the 83 of 0.2 V or more had the right sign. Within one oxidation state, the 46 changes were off by 18% of their measured mean size, and 100% of the 35 of 0.2 V or more had the right sign. The check of ωB97M-V, whose marks were 0.3 V, 50% and 85%, was missed. For the 7 with this case's charges, the mean error was +0.40, with a standard deviation of 0.06. For the 47 with only water's ligands, the mean error was +0.43, with a standard deviation of 0.37. Too few have this ion to give an error for those.", "standard potential against the hydrogen electrode, in V": {"ωB97M-V": 1.72, "PBE0-D3(BJ)": 1.51, "r²SCAN-D4": 1.1, "LC-ωPBE-D3(BJ)": 1.69}, "agreement": "The 4 methods agree in sign, and span 0.62, or 36% of ωB97M-V's value. They share the structures and the model of the water, whose errors aren't in that spread.", "in_another_continuum": {"ωB97M-V in C-PCM": 1.76}}], "change_per_unit_of_pH_V": -0.059, "free_energy's_parts_kJ_per_mol, with H₂ as the reductant": {"ωB97M-V energy in a vacuum": -396.4, "ωB97M-V SMD solvation": 5.4, "B3LYP-D4 nuclear motion, with spin and symmetry": 58.8, "total with no outer waters": -332.2, "ωB97M-V change to the model with outer waters": 4.3, "total with 12 outer waters": -327.9}, "species": [{"species": "[RuO₂(H₂O)₄]²⁺", "spin": "triplet", "spins_tried": ["triplet", "singlet"], "ωB97M-V_⟨S²⟩": 2.009, "coordination_number": 6, "shape": "octahedral", "opposite_each_other": ["H₂O and H₂O", "H₂O and O", "H₂O and O"], "bonds_to_the_centre": [{"donor": "O", "B3LYP-D4_lengths_Å": [1.697, 1.698], "ωB97M-V_bond_orders": [1.61, 1.61]}, {"donor": "H₂O", "B3LYP-D4_lengths_Å": [2.064, 2.066, 2.127, 2.198], "ωB97M-V_bond_orders": [0.35, 0.35, 0.27, 0.21]}], "ωB97M-V_charges_e": {"Ru": 1.76, "H₂O, on average": 0.23, "O, on average": -0.34}, "ωB97M-V_spin_on_the_centre": 0.74, "most_positive_proton": {"on": "O", "ωB97M-V_charge_e": 0.463, "B3LYP-D4_bond_length_Å": 0.977}, "ωB97M-V_levels_eV": {"highest filled": -11.334, "lowest empty": -2.818}, "ωB97M-V_dipole_D": 14.3, "ωB97M-V_SMD_solvation_energy_kJ_per_mol": -1063.4, "B3LYP-D4_zero_point_energy_kJ_per_mol": 287.5, "symmetry_number": 2, "searched": {"relaxations by the learned potential": 660, "constitutions ranked by DFT": 24, "forms that DFT began to relax": 17}, "other_forms": [{"form": "[RuO₂(H₂O)₄]²⁺", "spin": "triplet", "shape": "octahedral", "donors": {"H₂O": 4, "O": 2}, "free_energy_above_it_with_no_outer_waters_kJ_per_mol": {"ωB97M-V": -2.7, "PBE0-D3(BJ)": -2.7, "r²SCAN-D4": -2.7, "LC-ωPBE-D3(BJ)": -2.7}}, {"form": "[RuO(OH)₂(H₂O)₃]²⁺", "spin": "singlet", "shape": "octahedral", "donors": {"H₂O": 3, "OH": 2, "O": 1}, "free_energy_above_it_with_no_outer_waters_kJ_per_mol": {"ωB97M-V": 20.3, "PBE0-D3(BJ)": 21.9, "r²SCAN-D4": 9.0, "LC-ωPBE-D3(BJ)": 30.6}}, {"form": "[RuO₂(H₂O)₄]²⁺", "spin": "singlet", "shape": "octahedral", "donors": {"H₂O": 4, "O": 2}, "free_energy_above_it_with_no_outer_waters_kJ_per_mol": {"ωB97M-V": 23.8, "PBE0-D3(BJ)": 26.3, "r²SCAN-D4": 16.1, "LC-ωPBE-D3(BJ)": 35.5}}], "B3LYP-D4_harmonic_wavenumbers_cm⁻¹": "129 140 145 157 163 173 191 203 232 251 270 312 350 358 400 453 465 513 571 656 667 777 788 842 880 912 926 1582 1597 1602 1610 3664 3669 3683 3710 3738 3741 3757 3785", "B3LYP-D4_atoms_Å": "Ru 0.000 0.000 0.000; O -1.167 1.093 1.309; O 0.822 -1.116 1.705; O 1.125 -1.202 -1.246; O -1.354 -1.627 0.213; O -0.857 0.627 -1.325; O 1.316 1.047 0.233; H 1.385 -0.588 2.300; H -1.940 -1.606 0.993; H -0.961 0.921 2.248; H -0.970 -2.523 0.170; H 0.592 -1.780 -1.826; H 0.189 -1.588 2.275; H 1.753 -1.780 -0.770; H -2.128 0.953 1.199", "its_clusters_with_outer_waters": [{"hydrogen_bonds_given_to_the_outer_waters": 8, "hydrogen_bonds_taken_from_them": 1, "ωB97M-V_charge_on_them_e": 0.76, "B3LYP-D4_bonds_to_the_centre_Å": {"O": [1.702, 1.706], "H₂O": [2.038, 2.057, 2.156, 2.163]}, "ωB97M-V_chemical_potential_less_that_with_no_outer_waters_kJ_per_mol": -77.1}, {"hydrogen_bonds_given_to_the_outer_waters": 8, "hydrogen_bonds_taken_from_them": 1, "ωB97M-V_charge_on_them_e": 0.77, "B3LYP-D4_bonds_to_the_centre_Å": {"O": [1.701, 1.709], "H₂O": [2.051, 2.057, 2.076, 2.203]}, "ωB97M-V_chemical_potential_less_that_with_no_outer_waters_kJ_per_mol": -70.4}], "the_first_cluster's_B3LYP-D4_atoms_Å": "Ru 0.000 0.000 0.000; O -0.300 2.015 0.050; O -0.091 0.050 2.153; O 0.212 -2.044 0.089; O -2.121 -0.230 0.352; O -0.346 -0.091 -1.668; O 1.683 0.219 0.121; H -0.943 0.440 2.497; H -2.426 0.299 1.124; H 0.072 2.437 0.892; H -2.501 -1.161 0.487; H -0.461 -2.560 -0.483; H -0.027 -0.871 2.535; H 0.141 -2.386 1.029; H -1.255 2.356 -0.091; O -6.110 -0.551 3.048; H -6.350 -1.327 2.520; H -5.837 0.138 2.394; O -3.728 -0.801 4.295; H -3.821 -0.689 5.253; H -4.649 -0.760 3.918; O -3.239 -2.557 0.692; H -3.059 -2.829 1.636; H -4.202 -2.491 0.603; O -2.507 1.031 2.760; H -2.429 1.909 3.163; H -2.930 0.432 3.435; O -2.639 3.004 -0.378; H -3.154 3.076 0.441; H -3.119 2.328 -0.921; O -3.334 -5.412 4.405; H -2.881 -5.588 5.245; H -4.278 -5.463 4.625; O 0.763 2.970 2.231; H 0.703 2.209 2.833; H 0.278 3.684 2.676; O -0.043 -2.542 2.669; H -0.961 -2.816 2.953; H 0.592 -3.031 3.215; O -2.589 -3.053 3.230; H -2.998 -2.296 3.716; H -2.876 -3.882 3.685; O -1.549 -3.320 -1.280; H -1.370 -4.271 -1.344; H -2.283 -3.226 -0.625; O -5.099 1.473 1.470; H -4.988 1.272 0.527; H -4.195 1.421 1.839; O -3.621 0.883 -1.766; H -4.557 0.635 -1.714; H -3.166 0.325 -1.101"}, {"species": "[RuO(H₂O)₅]²⁺", "spin": "triplet", "spins_tried": ["triplet", "singlet"], "ωB97M-V_⟨S²⟩": 2.01, "coordination_number": 6, "shape": "octahedral", "opposite_each_other": ["H₂O and H₂O", "H₂O and H₂O", "H₂O and O"], "bonds_to_the_centre": [{"donor": "O", "B3LYP-D4_lengths_Å": [1.739], "ωB97M-V_bond_orders": [1.69]}, {"donor": "H₂O", "B3LYP-D4_lengths_Å": [2.076, 2.076, 2.078, 2.091, 2.196], "ωB97M-V_bond_orders": [0.34, 0.34, 0.34, 0.34, 0.2]}], "ωB97M-V_charges_e": {"Ru": 1.47, "O": -0.54, "H₂O, on average": 0.21}, "ωB97M-V_spin_on_the_centre": 1.12, "most_positive_proton": {"on": "O", "ωB97M-V_charge_e": 0.452, "B3LYP-D4_bond_length_Å": 0.975}, "ωB97M-V_levels_eV": {"highest filled": -9.931, "lowest empty": -0.83}, "ωB97M-V_dipole_D": 15.34, "ωB97M-V_SMD_solvation_energy_kJ_per_mol": -1058.1, "B3LYP-D4_zero_point_energy_kJ_per_mol": 345.3, "symmetry_number": 4, "searched": {"relaxations by the learned potential": 660, "constitutions ranked by DFT": 24, "forms that DFT began to relax": 22}, "other_forms": [{"form": "[Ru(OH)₂(H₂O)₄]²⁺", "spin": "singlet", "shape": "octahedral", "donors": {"H₂O": 4, "OH": 2}, "free_energy_above_it_with_no_outer_waters_kJ_per_mol": {"ωB97M-V": 20.2, "PBE0-D3(BJ)": 24.0, "r²SCAN-D4": 16.7, "LC-ωPBE-D3(BJ)": 29.3}}], "B3LYP-D4_harmonic_wavenumbers_cm⁻¹": "88 108 116 130 143 152 175 180 196 212 221 233 260 268 341 425 429 431 439 465 567 577 597 644 654 781 818 858 885 888 1582 1597 1603 1606 1637 3698 3698 3701 3704 3729 3768 3772 3773 3774 3804", "B3LYP-D4_atoms_Å": "Ru 0.000 0.000 0.000; O 0.917 0.418 1.417; O -1.756 0.720 0.876; O 1.674 -0.722 -0.996; O -1.230 -0.487 -1.753; O -0.397 -1.909 0.711; O 0.283 1.875 -0.845; H -2.001 0.263 1.702; H -2.530 0.640 0.288; H 1.600 -1.645 -1.302; H 1.950 -0.200 -1.772; H -1.317 -1.431 -1.968; H -0.984 -0.043 -2.582; H -0.056 -2.637 0.161; H -1.343 -2.094 0.859; H 0.700 1.879 -1.726; H -0.525 2.414 -0.918", "its_clusters_with_outer_waters": [{"hydrogen_bonds_given_to_the_outer_waters": 10, "hydrogen_bonds_taken_from_them": 1, "ωB97M-V_charge_on_them_e": 0.78, "B3LYP-D4_bonds_to_the_centre_Å": {"O": [1.746], "H₂O": [2.077, 2.08, 2.082, 2.084, 2.206]}, "ωB97M-V_chemical_potential_less_that_with_no_outer_waters_kJ_per_mol": -70.3}, {"hydrogen_bonds_given_to_the_outer_waters": 10, "hydrogen_bonds_taken_from_them": 2, "ωB97M-V_charge_on_them_e": 0.77, "B3LYP-D4_bonds_to_the_centre_Å": {"O": [1.747], "H₂O": [2.081, 2.082, 2.084, 2.084, 2.198]}, "ωB97M-V_chemical_potential_less_that_with_no_outer_waters_kJ_per_mol": -72.7}, {"hydrogen_bonds_given_to_the_outer_waters": 10, "hydrogen_bonds_taken_from_them": 1, "ωB97M-V_charge_on_them_e": 0.75, "B3LYP-D4_bonds_to_the_centre_Å": {"O": [1.746], "H₂O": [2.072, 2.078, 2.081, 2.096, 2.2]}, "ωB97M-V_chemical_potential_less_that_with_no_outer_waters_kJ_per_mol": -65.3}], "the_first_cluster's_B3LYP-D4_atoms_Å": "Ru 0.000 0.000 0.000; O 1.363 0.893 0.626; O -1.303 0.937 1.330; O 1.187 -1.041 -1.357; O -1.707 -1.153 -0.787; O 0.247 -1.534 1.383; O -0.363 1.438 -1.455; H -1.555 0.291 2.043; H -2.177 1.245 0.961; H 1.183 -2.014 -1.167; H 0.875 -0.883 -2.291; H -1.595 -2.133 -0.859; H -2.040 -0.863 -1.682; H 0.467 -2.396 0.946; H -0.558 -1.637 1.963; H -0.110 1.076 -2.343; H -1.324 1.726 -1.554; O -3.828 1.481 0.574; H -4.102 0.541 0.731; H -4.344 2.032 1.181; O -2.579 -0.289 -3.172; H -2.840 0.612 -2.858; H -3.374 -0.694 -3.549; O 0.927 -3.501 -0.308; H 0.062 -3.868 -0.606; H 1.544 -4.243 -0.219; O -2.873 2.069 -1.894; H -3.067 2.979 -2.225; H -3.356 1.951 -1.043; O -3.393 4.594 -2.819; H -3.724 4.607 -3.732; H -2.600 5.152 -2.841; O -2.327 -1.544 5.481; H -2.499 -2.462 5.745; H -3.077 -1.044 5.841; O -3.945 -1.189 0.902; H -4.625 -1.850 0.631; H -3.220 -1.250 0.242; O -1.956 -1.215 2.792; H -2.794 -1.368 2.297; H -2.134 -1.350 3.754; O -1.645 -3.881 -1.036; H -1.899 -4.197 -1.918; H -2.256 -4.319 -0.421; O 1.363 0.353 -6.000; H 1.359 -0.414 -6.595; H 0.964 1.067 -6.523; O -5.889 -3.024 0.217; H -6.037 -3.112 -0.738; H -5.695 -3.926 0.517; O 0.143 -0.108 -3.600; H -0.814 -0.293 -3.720; H 0.541 0.053 -4.489"}], "run_times": ["a search by a learned potential (OrbMol-v2, with a cheap continuum), with single points by B3LYP-D4 in C-PCM water in PySCF, 7 runs (3 to 20 atoms): 18 to 328 s each on 8 vCPUs (AMD EPYC, Intel Xeon).", "relaxation of the likeliest forms by B3LYP-D4 in C-PCM water, in PySCF, 7 runs (15 to 17 atoms): 492 to 1,141 s each on 8 vCPUs (AMD EPYC).", "a search by a learned potential (OrbMol-v2, with a cheap continuum), with single points and forces by B3LYP-D4 in C-PCM water in PySCF, 4 runs (17 to 20 atoms): 139 to 358 s each on 8 vCPUs (AMD EPYC, Intel Xeon).", "relaxation of the likeliest forms by B3LYP-D4 in C-PCM water, in PySCF (3 atoms): 17 s on 4 vCPUs (AMD EPYC).", "vibrations by B3LYP-D4 in C-PCM water, in PySCF, 2 runs (2 to 3 atoms): 5 to 7 s each on 4 vCPUs (AMD EPYC).", "def2-TZVPD single points in PySCF, in four functionals in SMD water, and in ωB97M-V also in C-PCM and a vacuum, 18 runs (2 to 17 atoms): 5 to 746 s each on 4 vCPUs (AMD EPYC, Intel Xeon).", "vibrations by B3LYP-D4 in C-PCM water, in PySCF, 6 runs (15 to 17 atoms): 208 to 276 s each on 16 vCPUs (AMD EPYC, Intel Xeon).", "a search of outer waters by a learned potential (OrbMol-v2, with a cheap continuum), 7 runs (51 to 53 atoms): 662 to 1,242 s each on 32 vCPUs (AMD EPYC, Intel Xeon).", "relaxation with outer waters by B3LYP-D4 in C-PCM water, in PySCF, 11 runs (51 to 53 atoms): 1,018 to 2,064 s each on 16 vCPUs (AMD EPYC).", "a search of outer waters by a learned potential (OrbMol-v2, with a cheap continuum), with a closed-shell stand-in for the centre, 4 runs (51 atoms): 938 to 1,261 s each on 32 vCPUs (AMD EPYC, Intel Xeon).", "def2-TZVPD single points in PySCF, in three functionals in SMD water, 7 runs (51 to 53 atoms): 1,067 to 2,001 s each on 16 vCPUs (AMD EPYC).", "vibrations with outer waters by B3LYP-D4 in C-PCM water, in PySCF, 15 runs (51 to 53 atoms): 1,198 to 3,653 s each on 32 vCPUs (AMD EPYC, Intel Xeon).", "relaxation by B3LYP-D4 in C-PCM water, in PySCF (2 atoms): 17 s on 4 vCPUs (AMD EPYC)."]}